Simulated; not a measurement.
{"formula": "Ca6SeS5", "space_group": "C2/m", "property": "Bader charges", "method": {"name": "r²SCAN, with Bader's analysis of the density", "program": "our DFT code", "known_error": "In our tests on over 100 crystals, our DFT code's and VASP's mean charges of an element differed by 0.01 e in the median, and by about 0.3 e at most, in perchlorates, where our DFT code's match a calculation with all the electrons."}, "notes": ["A Bader charge is not an oxidation state: in a salt it's usually smaller, and in an alloy it also counts how the atoms share the space.", "Our own script averages the atoms' charges, and gives any maximum of the density on a bond between two like atoms of a non-metal or metalloid to those atoms.", "The remaining notes are on the crystal's structure and ground state.", "The gap in r²SCAN is typically 20 to 30% too narrow, by our tests."], "values": {"mean_charges_e": {"Ca": 1.52, "Se": -1.48, "S": -1.53}, "mean_basin_volumes_Å3": {"Ca": 13.4, "Se": 36.3, "S": 33.3}}, "structure": {"cell": {"a": 7.027, "b": 12.169, "c": 7.025, "beta": 109.48}, "sites": [["Ca", "4i", 0.2548, 0, 0.7464], ["Ca", "8j", 0.2461, 0.3303, 0.7476], ["Se", "2a", 0, 0, 0], ["S", "2d", 0, 0.5, 0.5], ["S", "4g", 0, 0.3334, 0], ["S", "4h", 0, 0.166, 0.5]], "relaxed_in": "r²SCAN", "starting_structure": "a calculated one from the Alexandria database"}, "ground_state": {"method": "r²SCAN", "program": "our DFT code", "energy_above_hull_meV_per_atom": 5, "magnetic_order": "none"}, "run_times": {"this_property": ["Our DFT code, r²SCAN single point with Bader charges (12 atoms, 135 k-points): 19 s on 4 vCPUs (AMD EPYC)."]}}